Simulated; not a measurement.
{"formula": "Cu3Sn", "space_group": "Cmcm", "property": "vacancy", "of": {"defect": "Cu vacancy", "site": ["Cu", "8g", 0.2486, 0.8845, 0.25], "charge": 0}, "method": {"name": "r²SCAN supercell, relaxed in a fixed cell", "program": "dft", "known_error": "In 25 pure metals the vacancy's energy was 0.3 eV from the measured one on average and up to 1.1 eV off; no alloy or metallic compound was checked, and of magnetic compounds only two oxides, whose O vacancies were 0.3 and 0.9 eV too high."}, "notes": ["It is in a supercell of 160 atoms that repeats every 10.2 Å.", "An element's sites are numbered in the order in which the structure lists them.", "The values leave out spin–orbit coupling.", "The remaining notes are on the crystal's structure and ground state.", "r²SCAN puts grey tin, the reference for Sn, about 0.1 eV per atom too far below white tin, the metal (against the real difference in Mehl et al., arXiv:2010.07168). So a metal's formation energy can be about 0.1 eV too high for each Sn atom, as our fit to measured intermetallics also finds, with a wide scatter. That changes its energy above the hull only where elemental Sn is a competing phase."], "caution": "Some of these results are doubtful; see the notes after them.", "values": {"formation_energy_with_its_atom_put_in_its_element_eV": 0.27, "the_same_with_no_atom_moved_eV": 0.45, "element_as": "fcc Cu (space group Fm-3m)", "change_of_net_moment_muB": 0.0}, "structure": {"cell": {"a": 5.496, "b": 47.866, "c": 4.269}, "sites": [["Cu", "4c", 0, 0.0301, 0.25], ["Cu", "4c", 0, 0.1291, 0.25], ["Cu", "4c", 0, 0.2295, 0.25], ["Cu", "4c", 0, 0.3298, 0.25], ["Cu", "4c", 0, 0.4306, 0.25], ["Cu", "8g", 0.2366, 0.9843, 0.25], ["Cu", "8g", 0.2429, 0.5843, 0.25], ["Cu", "8g", 0.2451, 0.6845, 0.25], ["Cu", "8g", 0.2464, 0.7846, 0.25], ["Cu", "8g", 0.2486, 0.8845, 0.25], ["Sn", "4c", 0, 0.534, 0.25], ["Sn", "4c", 0, 0.6345, 0.25], ["Sn", "4c", 0, 0.7346, 0.25], ["Sn", "4c", 0, 0.8344, 0.25], ["Sn", "4c", 0, 0.9335, 0.25]], "relaxed_in": "r²SCAN", "starting_structure": "a measured one from the Crystallography Open Database"}, "ground_state": {"method": "r²SCAN", "program": "dft", "energy_above_hull_meV_per_atom": 31, "magnetic_order": "none"}, "notes_on_the_results": {"notes": ["Of the sites that DFT relaxed, the cheapest is Cu10.", "Relaxing moves the nearest atoms: 8 Cu by between 0.08 Å inwards and 0.10 Å outwards; 4 Sn by 0.13 Å inwards on average.", "A learned potential (PET-OMat) gave DFT its first guesses, and found no other low minimum by pushing the atoms around this vacancy. Also relaxed: Cu7, 0.01 eV higher (its largest move is Sn's 0.16 Å); Cu8, 0.02 eV higher (its largest move is Sn's 0.15 Å); Cu9, 0.02 eV higher (its largest move is Sn's 0.15 Å); Cu5, 0.03 eV higher; Cu2, 0.04 eV higher; Cu4, 0.04 eV higher; Cu3, 0.05 eV higher; Cu6, 0.06 eV higher; Cu1, 0.07 eV higher.", "The crystal lies above a mixture that has elemental Cu, so Cu's chemical potential in it may be above the element's, which would raise the energy by as much."]}, "run_times": {"this_property": ["Choice of a supercell: 2 s on 16 vCPUs (AMD EPYC).", "The learned potential PET-OMat, relaxations of a supercell with a vacancy (159 atoms, 10 defect positions): 93 s on 16 vCPUs (Intel Xeon).", "r²SCAN relaxation in a fixed cell, 12 runs (9 k-points): from 29 min (159 atoms, 3 steps) to 3.8 h (159 atoms, 10 steps) on 16 vCPUs, summing to 17 h.", "r²SCAN single point, 33 runs: from 2.1 min (40 atoms, 300 k-points) to 2.0 h (159 atoms, 9 k-points, spin-polarised) on 16 vCPUs, summing to 34 h.", "r²SCAN single point (40 atoms, 36 k-points): 2.8 min on 4 vCPUs (Intel Xeon).", "r²SCAN single point, 11 runs (75 k-points): from 24 min to 1.9 h (both of those: 159 atoms) on 32 vCPUs, summing to 9.9 h.", "Together these used 1126 vCPU-hours.", "Its runs, timed or not, include those on the perfect crystal, but not any shared ones behind its element's energy."]}}